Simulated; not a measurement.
{"material": "amorphous Ge₄₈Se₅₂", "family": "selector and phase-change alloys", "design": {"base": "Ge", "second": "Se", "second_percent": 52, "third": null, "third_percent": 0, "fourth": null, "fourth_percent": 0}, "nominal_atomic_percent": {"Ge": 48.0, "Se": 52.0}, "method": "One cell of this glass, which learned potentials quenched from the melt and DFT then relaxed. One cell's values scatter about the glass's. The melts were cooled under a load, which was chosen to bring six trial glasses near their measured densities. So fast a quench leaves more disorder than a real glass has, and the composition may really crystallise or unmix. VASP then calculated the cells in r²SCAN+rVV10 at one k-point, without spin. A cell counts as relaxed if no force is over 0.15 eV/Å. A learned potential proposes how the ions follow a strain or a field, and directions in which it slides are pinned. That can leave one cell's modulus a fifth too high. The moduli are Voigt's averages, an upper bound. Neighbours are counted within 0.4 Å of the sum of their covalent radii but not across four-membered rings, and their means are over the atoms. The mean bond length averages each kind of bond's median. The formation energy is from the elements' crystals and molecules, whose runs had their own cutoff and k-meshes, with no correction. The electrons' responses are plain r²SCAN's. The spectrum is of independent electrons on a finer mesh, with the empty bands raised by HSE06's shift. Tauc's line is fitted where α is 100,000 to 400,000 per cm. The index is at 1550 nm, from that spectrum alone. The index leaves out the defects' absorption, below the Tauc gap or under 0.25 eV in r²SCAN. A nearly gapless cell's index can be a fifth from the others'.", "check_against_measurements": {"summary": "Against measurements on chalcogenide films and glasses, this method's mean error, and its root-mean-square error in a change, were: density 3% low and 4% (32 cases, and 1 with no value); Young's modulus 14% low and 20% (32 cases); index 7% high and 11% (18 cases); dielectric constant κ 4% high and 24% (8 cases, and 2 with no value); Tauc gap 22% low and 29% (27 cases). Over amorphous materials of all sorts, they were 1% high and 2% for 50 bond lengths, and 1% high and 13% for 53 coordination numbers. Between like materials the Tauc gap did no better than predicting no change. There were too few cases to judge dielectric constant κ. No formation energy or thermal conductivity was compared.", "properties": {"density": {"bar": "met", "least_change_taken_as_resolved": "10%"}, "Young's modulus": {"bar": "missed, with an error in a change of 20%, against a bar of 13% and 44% for predicting no change", "least_change_taken_as_resolved": "22%"}, "refractive index": {"bar": "missed, with an error in a change of 11%, against a bar of 3.5% and 22% for predicting no change", "least_change_taken_as_resolved": "13%"}, "mean bond length": {"bar": "missed, with an error in a change of 2.7% among films, against a bar of 2% and 22% for predicting no change", "least_change_taken_as_resolved": "4%"}, "mean coordination number": {"bar": "missed, with an error in a change of 13% (15% among films), against a bar of 10% and 69% for predicting no change", "least_change_taken_as_resolved": "17%"}}, "failed": {"Tauc gap, between like materials": "an error in a change of 29%, against a bar of 9% and 24% for predicting no change"}}, "atoms_in_the_cell": {"Ge": 48, "Se": 52}, "density_g_per_cm3": 4.685, "youngs_modulus_gpa": 29.605, "mean_coordination": 2.96, "mean_bond_length_angstrom": 2.463, "formation_energy_ev_per_atom": -0.131, "static_dielectric_constant": 18.664, "refractive_index": 3.317, "tauc_gap_ev": 0.914, "bulk_modulus_gpa": 23.418, "shear_modulus_gpa": 11.481, "electronic_dielectric_constant": 9.996, "hse06_gap_between_levels_at_gamma_ev": 1.167, "failures": [], "structure_from_the_learned_potential": {"cubic_cell_side_angstrom": 13.835, "positions_angstrom": {"Ge": [[12.734, 13.449, 2.568], [10.506, 5.43, 11.862], [12.675, 10.095, 13.629], [1.317, 13.522, 8.896], [0.487, 2.97, 2.921], [5.009, 8.564, 9.398], [6.902, 7.185, 12.529], [9.687, 5.997, 3.746], [7.092, 12.55, 7.027], [8.901, 0.758, 10.37], [7.05, 0.093, 0.588], [11.651, 12.59, 13.428], [6.056, 12.824, 11.363], [2.909, 4.888, 8.608], [1.22, 5.15, 11.908], [7.161, 2.088, 4.436], [1.477, 7.704, 6.943], [6.946, 3.25, 12.548], [5.772, 9.198, 3.185], [1.953, 9.117, 1.562], [12.197, 1.995, 2.15], [7.864, 9.356, 4.672], [13.203, 11.351, 10.737], [8.054, 5.253, 11.537], [3.819, 0.622, 4.568], [9.817, 1.509, 4.998], [11.44, 6.069, 0.297], [3.731, 5.172, 12.0], [9.368, 13.251, 3.697], [10.138, 8.815, 11.429], [0.102, 6.787, 13.386], [10.067, 4.17, 8.621], [3.426, 11.083, 7.511], [10.882, 5.139, 6.34], [4.376, 6.859, 4.82], [3.355, 9.795, 3.637], [4.676, 4.4, 5.261], [6.749, 2.999, 8.115], [7.716, 7.605, 1.115], [4.247, 11.683, 0.963], [0.46, 1.056, 11.414], [0.016, 13.124, 4.787], [8.704, 11.595, 5.386], [0.544, 2.99, 13.032], [9.62, 8.739, 7.915], [11.277, 12.935, 7.895], [12.02, 8.61, 4.702], [0.043, 4.992, 4.367]], "Se": [[3.027, 10.097, 9.603], [3.166, 12.133, 3.054], [7.764, 7.835, 6.447], [7.074, 13.3, 2.888], [10.726, 10.887, 10.514], [3.164, 13.43, 7.444], [13.584, 11.818, 8.181], [8.904, 5.48, 1.327], [6.488, 1.507, 10.88], [0.758, 5.338, 9.567], [4.678, 0.059, 0.127], [8.012, 2.257, 0.599], [9.098, 1.962, 8.107], [2.045, 9.969, 5.799], [12.199, 13.715, 11.158], [13.55, 9.76, 2.042], [4.727, 2.749, 3.456], [2.016, 2.977, 1.095], [4.351, 3.869, 10.119], [2.682, 10.468, 13.515], [12.224, 6.412, 3.283], [11.179, 7.067, 10.253], [6.228, 10.344, 1.136], [11.606, 7.461, 6.939], [0.258, 8.833, 12.125], [8.019, 12.46, 12.861], [10.625, 8.581, 13.779], [5.58, 10.702, 6.674], [0.054, 13.244, 0.52], [4.535, 7.495, 11.799], [7.771, 8.972, 11.162], [12.015, 0.559, 5.982], [6.104, 0.823, 6.404], [3.847, 6.923, 7.722], [0.528, 1.876, 9.105], [10.889, 11.895, 2.46], [7.909, 5.283, 9.156], [5.446, 6.964, 2.43], [2.001, 6.798, 1.059], [1.763, 6.783, 4.596], [3.037, 3.402, 6.754], [4.994, 4.073, 13.69], [2.093, 13.148, 11.121], [9.802, 8.613, 3.373], [7.837, 12.472, 9.316], [12.091, 2.983, 13.787], [11.162, 3.484, 10.647], [10.62, 10.817, 6.539], [7.025, 4.28, 5.896], [13.166, 4.203, 6.45], [1.353, 1.417, 4.559], [10.485, 3.106, 3.305]]}}, "structure_relaxed_by_dft": {"cubic_cell_side_angstrom": 13.909, "positions_angstrom": {"Ge": [[12.584, 13.689, 2.598], [10.52, 5.483, 11.844], [13.264, 9.881, 13.418], [1.214, 13.561, 9.061], [0.487, 3.069, 3.006], [5.357, 8.4, 9.338], [6.856, 7.154, 12.612], [9.639, 6.093, 3.608], [6.979, 12.57, 6.963], [8.962, 0.694, 10.207], [7.218, 0.205, 0.605], [12.155, 12.237, 13.676], [6.138, 12.907, 11.594], [2.81, 4.814, 8.567], [1.311, 5.118, 12.049], [6.983, 2.173, 4.411], [1.206, 7.717, 7.269], [7.033, 3.233, 12.55], [5.931, 9.282, 3.159], [2.47, 9.119, 1.581], [12.295, 2.176, 2.151], [7.966, 9.482, 4.619], [13.117, 11.349, 10.793], [8.062, 5.263, 11.554], [3.665, 0.423, 4.726], [9.746, 1.75, 5.057], [11.512, 6.094, 0.201], [3.791, 5.057, 11.927], [9.311, 13.522, 3.826], [10.131, 8.894, 11.458], [0.49, 6.784, 13.8], [10.04, 4.247, 8.617], [3.387, 11.006, 7.752], [10.824, 5.374, 6.357], [3.961, 6.809, 4.992], [3.524, 9.755, 3.873], [4.325, 4.28, 5.253], [6.663, 3.068, 8.153], [7.837, 7.705, 0.993], [4.569, 11.701, 0.972], [0.448, 0.927, 11.68], [13.547, 13.208, 4.853], [8.694, 11.721, 5.376], [0.591, 2.959, 13.143], [9.824, 8.993, 7.914], [11.122, 13.165, 8.047], [12.14, 8.7, 4.53], [13.849, 5.045, 4.506]], "Se": [[3.625, 10.116, 9.905], [3.481, 12.142, 3.07], [7.981, 8.046, 6.497], [7.029, 13.556, 2.923], [10.606, 11.044, 10.646], [3.101, 13.383, 7.673], [13.41, 12.046, 8.272], [9.125, 5.543, 1.094], [6.572, 1.511, 10.896], [0.796, 5.399, 9.696], [4.877, 0.025, 0.003], [8.069, 2.406, 0.643], [9.04, 2.05, 8.005], [1.634, 10.056, 6.499], [12.228, 13.648, 11.583], [0.044, 9.439, 1.8], [4.51, 2.589, 3.483], [2.005, 3.074, 1.166], [4.334, 3.772, 10.008], [3.027, 10.513, 13.556], [12.244, 6.419, 3.291], [11.09, 7.153, 10.173], [6.617, 10.426, 1.14], [11.798, 7.673, 6.842], [0.692, 8.508, 12.031], [8.279, 12.738, 12.927], [10.972, 8.666, 13.711], [5.411, 10.79, 6.504], [0.226, 13.194, 0.855], [4.568, 7.394, 11.668], [7.729, 9.082, 11.367], [11.873, 0.711, 6.113], [6.029, 0.796, 6.367], [3.771, 6.884, 7.607], [0.443, 1.834, 9.384], [10.519, 12.575, 1.976], [7.834, 5.305, 9.16], [6.234, 6.945, 2.698], [2.719, 6.829, 0.984], [1.418, 6.994, 4.735], [2.69, 3.279, 6.763], [5.039, 4.024, 13.642], [1.989, 13.036, 11.276], [9.864, 8.738, 3.254], [7.779, 12.522, 9.206], [12.183, 2.934, 13.781], [11.127, 3.492, 10.641], [10.676, 11.095, 6.546], [6.677, 4.389, 5.932], [13.01, 4.237, 6.54], [1.189, 1.284, 4.496], [10.444, 3.175, 3.194]]}}, "run_times": ["melt and quench on a learned NEP in LAMMPS, and an anneal on PET-MAD-S 1.6, 6 runs (100 atoms): 841 to 1,242 s each on 4 vCPUs (AMD EPYC, Intel Xeon).", "r²SCAN+rVV10 relaxation in VASP, 6 runs (100 atoms): 510 to 1,017 s each on 16 vCPUs (AMD EPYC, Intel Xeon).", "r²SCAN response to a field in VASP, 3 runs (100 atoms): 1,156 to 1,528 s each on 16 vCPUs (AMD EPYC, Intel Xeon).", "r²SCAN+rVV10 force constants in VASP, 3 runs (100 atoms): 444 to 748 s each on 16 vCPUs (AMD EPYC).", "r²SCAN+rVV10 elastic constants in VASP, 6 runs (100 atoms): 583 to 904 s each on 16 vCPUs (AMD EPYC, Intel Xeon).", "HSE06 levels in VASP, 4 runs (100 atoms): 135 to 229 s each on 16 vCPUs (AMD EPYC, Intel Xeon).", "r²SCAN optical spectrum in VASP, 4 runs (100 atoms): 331 to 587 s each on 16 vCPUs (AMD EPYC, Intel Xeon).", "r²SCAN response to a field in VASP, with no result: 46 s on 16 vCPUs (Intel Xeon)."]}